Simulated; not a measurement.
{"formula": "ZnGa2SeS3", "space_group": "P1", "property": "large polarons", "method": {"name": "r²SCAN, by Fröhlich's model and Feynman's solution of it, from the band masses, the Born charges and the vibrations at Γ", "program": "dft", "known_error": "In our tests on six simple semiconductors and halides, the electrons' coupling lay within 20% of the value that follows from measurements in five (listed by Devreese, arXiv:cond-mat/0004497) and was half of it in CuCl (whose measured phonon we took from memory), and holes, edges of d or f bands and compounds of Pb, Bi or Po weren't tested."}, "notes": ["Spin–orbit coupling is left out. Where an edge is made of the levels of Se, other than s levels, it can change that carrier's mass severalfold, and the other values change with the mass.", "Masses are in electron masses, at the polar phonons' energy from each band edge, and α is the Fröhlich coupling. The model leaves out short-range forces, which can trap a carrier whatever its α.", "The remaining notes are on the crystal's structure and ground state.", "The gap in r²SCAN is typically 20 to 30% too narrow, by our tests."], "values": {"electron_frohlich_coupling": 0.555, "electron_polaron_binding_meV": 21, "electron_polaron_mass_m_e": 0.26, "hole_frohlich_coupling": 1.15, "hole_polaron_binding_meV": 43, "hole_polaron_mass_m_e": 0.95, "mean_longitudinal_polar_phonon_meV": 37}, "structure": {"cell": {"a": 5.367, "b": 5.395, "c": 6.439, "alpha": 113.85, "beta": 113.92, "gamma": 90.7}, "sites": [["Zn", "1a", 0, 0, 0], ["Ga", "1a", 0.5099, 0.4934, 0.0032], ["Ga", "1a", 0.7643, 0.2554, 0.5097], ["Se", "1a", 0.3805, 0.8648, 0.2775], ["S", "1a", 0.1361, 0.1239, 0.7465], ["S", "1a", 0.6237, 0.6164, 0.7463], ["S", "1a", 0.8846, 0.3821, 0.2589]], "relaxed_in": "r²SCAN", "starting_structure": "a calculated one from the Open Quantum Materials Database"}, "ground_state": {"method": "r²SCAN", "program": "dft", "energy_above_hull_meV_per_atom": 4, "magnetic_order": "none"}, "notes_on_the_results": {"notes": ["ε∞ is 5.80 and ε₀ is 8.90, and 1/ε∞ − 1/ε₀, as a mean over directions, is 0.0600. The longitudinal polar modes that screen most lie between 21 and 48 meV.", "Electrons, at Γ: the conductivity mass is 0.23, and α uses ⟨√m⟩² = 0.23. Summed over the polar modes, α is 0.56, and with a mean phonon of 37 meV the length √(ħ/2mω) is 21.2 Å. The polaron is bound by 20.9 meV, and its mass is 0.26.", "Holes, at Γ: the conductivity mass is 0.68, and α uses ⟨√m⟩² = 0.95. Summed over the polar modes, α is 1.15, and with a mean phonon of 37 meV the length √(ħ/2mω) is 10.4 Å. The polaron is bound by 43.3 meV, and its mass is 0.95. With the band's anisotropy, the coupling adds to the polaron's mass, to first order, as α = 1.81 would in a round band. By direction and band, the masses run from about 0.17 to 3.7 or more, so one mass stands for them only roughly.", "Each band within 0.12 eV of an edge is calculated out to 0.4 Å⁻¹ from it, and interpolated smoothly between the calculated directions. The conductivity mass is from the carriers' mean squared speed in those bands, by Boltzmann's weights. Their kT is set to two fifths of the phonons' energy, so that a parabolic band's current would be carried at that energy.", "For the coupling and the range of masses, a band is taken as a parabola in each direction, which understates α and the polaron's mass where it flattens further out. Where it doesn't reach the phonons' energy, the parabola is fitted where it comes nearest to that, and is rough. In the coupling, a split-off band counts by its Boltzmann factor at 300 K, or is left out if it's over 0.04 eV away and flat in some direction. A polaron's mass is the conductivity mass times the factor that Feynman's whole solution gives for the ellipsoid that best fits its band."]}, "run_times": {"this_property": ["r²SCAN DFPT Γ-point phonons, permittivity and Born charges with their ground state (7 atoms, 100 k-points, further k-points of its own for the field's response): 53 s on 16 vCPUs (AMD EPYC).", "r²SCAN single point with band energies (7 atoms, 72 k-points, bands at 189 k-points): 9 s on 16 vCPUs (AMD EPYC).", "r²SCAN single point with band energies (7 atoms, 72 k-points, bands at 190 k-points): 18 s on 4 vCPUs (Intel Xeon).", "Together these used 18 vCPU-minutes."]}}